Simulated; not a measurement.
{"defect": "a dangling bond on Ge, backed by two O and one Ge", "passivant": "F", "place": "1.2 Å into the amorphous GeO₂ from interface 1, Ge(001) under GeO₂", "stack": "GeO₂ on Ge(001) (model 2)", "series": ["one dangling bond's passivants (at H100, a dangling bond on Ge, backed by two O and one Ge) in a stack of GeO₂ on Ge(001) (model 2), by the passivant", "F on the dangling bonds in a stack of GeO₂ on Ge(001) (model 2)"], "model": "The clean cell has 192 atoms and is 11.4 × 11.4 Å in the plane. It repeats 18 Å of Ge and 10 Å of amorphous GeO₂, with no vacuum. In the plane the Ge has r²SCAN's lattice constant (a = 5.677 Å). The film is one small, fully bonded network of about 3.7 g/cm³, which stands in for the glass. The channel's atoms with one, two and three bonds to O number 3, 6 and 1 at interface 1, and 3, 3 and 4 at interface 2. The cell is one of 48 networks that were annealed by switching bonds under a model of springs, with four H atoms on chosen sorts of site. The learned potential PET-MAD relaxed the lowest, and r²SCAN chose among eight for a low energy, a clean gap, a small field in the channel and a usual density. The cell was aged until 47 anneals and pushes with PET-MAD proposed nothing that r²SCAN put 0.01 eV lower. r²SCAN then relaxed its atoms and its period. A real interface has many local structures, and this is only one.", "method": "Plane-wave PAW DFT in our DFT code, with waves that fade out about a cutoff of 510 eV and end at 561, the one k-point (¼, ¼, ¼) and 0.01 eV of Gaussian smearing. The meta-GGA r²SCAN and the screened hybrid HSE06 each relaxed all the atoms, at a fixed lattice. The learned potential PET-MAD, which knows no charge, relaxed 11 starts of the bare defect and 40 with the passivant, and proposed their forms. Rough neutral single points, and then the relaxed states' orbitals, suggested which charges could be stable with the Fermi level between about -1.6 and 1.9 eV on HSE06's scale below. No charge past ±4 was tried, nor past ±2 in a cell that differs from the clean one only by an O atom or an added H. r²SCAN relaxed the likeliest forms, and any that were built by rule, with the charge +1, 0 or −1 when bare and 0 with the passivant. In each charge that the passivated one held, it also relaxed any new form among the lowest two that another learned potential found from those forms and 32 or more distortions. For the passivated defect that search had two rounds, whose starts and forms are counted together, repeats included. The second had more and other distortions, and handed up to twice as many forms to r²SCAN. HSE06 relaxed the lowest of them, and further starts. Each charge's lowest state was then solved again with a free spin and a search for lower electronic states. A charge counts only if it stays at the defect, and its periodic images are removed by this study's own solution of Komsa and Pasquarello's model for layered dielectrics. The single points are only of the charges that HSE06 holds. So small a cell can't show a shallow level. A layer's band edges are calculated apart, in the same functional on a k-mesh, and lined up by the potential at its inner atoms. They are the bulk material's, and lack a thin layer's confinement, though a monolayer's are those of the lone sheet. A crystal's have r²SCAN's shift from spin–orbit coupling, which nothing else has, and a glass's lie in the tails of its bands. No energy has vibrations or temperature.", "known_errors": "Against 10 measured activation energies of H₂'s reaction with dangling bonds and of the H's loss, with zero-point terms, HSE06 was 0.35 eV off on average (16% of their size). That missed our marks, but beat predicting no change between like cases. The others' mean misses were: HISS 0.36 eV (17%), r²SCAN 0.39 eV (18%). At the Si and Ge of a channel, its barriers counted from H₂ in the gas were on average 0.33 eV too low (21%), and its energies to free an H atom 0.48 eV too high (18%). Some of the measured barriers count from H₂ dissolved in the oxide, which could move that first error by 0.1 eV (6%) either way. Those are all in Si, SiGe, SiC or SiO₂, and no other material's, passivant's or step's energy was checked. r²SCAN's anharmonic X–H stretches were on average 2.6% from 12 measured ones, some of them on free surfaces. That failed our check, as it did no better between like cases than predicting no change. Against 10 measured levels of dangling bonds at Si and SiC under SiO₂, HSE06 was 0.58 eV off on average (28% of the gap). That failed our check, as it did no better between like cases than predicting no change. On Si its +1/0 levels were on average 0.31 eV too low (28%), and its 0/−1 levels 0.13 eV too high (12%). On SiC those of a C adatom over a second-layer C, which may not be the measured centre, were 2.01 eV too high (62%). Against 46 measured levels of main-group defects in bulk crystals, placed in the middle of such stacks' channels, HSE06 gave a value for 43, and was 0.13 eV off on average (7% of the gap). That missed our marks, but beat predicting no change between like cases. Against 24 measured levels of transition metals placed likewise, HSE06 was 0.18 eV off on average (13% of the gap). That passed our check. Against 9 measured levels in insulators, which are less surely assigned, HSE06 gave a value for 7, and was 0.54 eV off on average (8% of the insulator's calculated gap), mostly too low. That missed our marks, but beat predicting no change between like cases. Against 36 measured valence offsets at insulators, HSE06 was 0.73 eV off on average (36% of their size), mostly too low. That missed our marks, but beat predicting no change between like cases. HSE06's isotropic hyperfine couplings were a median of 22% from 9 measured ones. That missed our marks, but beat predicting no change between like cases. This stack's HSE06 barrier for holes from Ge into amorphous GeO₂, as a mean over its interfaces, is 0.71 eV (18%) under the median of 3 laboratories' measurements, which span 0.9 eV. A 4×4 k-mesh moved r²SCAN's formation energies of seven defects by up to 0.03 eV (about 1%) in a stack on Si that is 12 Å wide, and a Si vacancy's by 0.18 eV (about 5%) in one of 11 Å. The search for forms had one round unless the method says two, and it can miss a lower one, above all in a glass. After one round, a harder search put some charge over 0.1 eV lower in r²SCAN in 18 of 70 random defects, by 0.55 eV on average (19% of those formation energies) and up to 1.3. After two, a third round did so in 8 of 50 others, by 0.47 eV on average (23% of those formation energies) and up to 1.0. A state with fewer than two unpaired electrons had our DFT code's light search for lower electronic states, and its standard one lowered none of 180 such states. In 139 defects, VASP's r²SCAN levels on the same structures differed by 0.02 eV on average (0.8% of the first layer's HSE06 gap). In 73 cases drawn at random, a wider search from another seed found a passivated form over 0.1 eV lower in r²SCAN for 21, by up to 3.44 eV (74% of its binding energy). In 69 cases, VASP's r²SCAN binding energy on the same structures differed by 0.03 eV on average (0.5%).", "notes": ["The stack was built round an H atom at this site, so a larger passivant may have less room than one that was there as the insulator grew.", "In each charge the search preferred forms in which the passivant stays as a cap on that atom. One with other bonds can be lower.", "The lone interstitial: In HSE06's charge +1 it brings the new bonds Ge51–F193 and Ge60–F193. In HSE06's charge −1 it makes no bond.", "Bare: The defect may have further levels in its own layer's wider gap, since a charge whose orbital lies in the bands of Ge can't be kept on it here.", "With the passivant: No other charge was run, as no form had an orbital at the defect that could take one in that range. This cell can't show a shallow level.", "With the passivant: The defect may have further levels in its own layer's wider gap, since a charge whose orbital lies in the bands of Ge can't be kept on it here."], "conventions": "Edges, levels and orbitals count from each functional's own valence edge of Ge, where that layer comes nearest to the bare defect, though a lone interstitial inside that layer counts from the edge at its own place. A built-in field makes that edge vary with depth, which moves any energy that changes the charge. A binding energy is what it takes to remove the passivant, and a reaction energy is negative where passivation gives energy off. An energy at an edge or at mid-gap has the Fermi level there in Ge, and each defect in its lowest held charge. Atoms keep their numbers in the clean stack, added ones follow those, and z runs across the layers. Each near atom is at its periodic image nearest the defect, so a bond may cross the cell's edge. An IAO charge is an atom's charge in our DFT code's intrinsic atomic orbitals.", "band_edges_eV": {"HSE06": {"Ge": {"valence": 0.0, "conduction": 0.67}, "amorphous GeO₂": {"valence": -3.24, "conduction": 1.94}}, "HISS": {"Ge": {"valence": 0.0, "conduction": 0.93}, "amorphous GeO₂": {"valence": -3.73, "conduction": 2.55}}, "TASK": {"Ge": {"valence": 0.0, "conduction": 0.73}, "amorphous GeO₂": {"valence": -2.82, "conduction": 2.41}}, "r²SCAN": {"Ge": {"valence": 0.0, "conduction": 0.26}, "amorphous GeO₂": {"valence": -2.56, "conduction": 1.38}}, "G₀W₀ from HSE06, in the bulk crystal, on HSE06's scale, with no like correction to the defect's levels": {"known_error": "G₀W₀'s edges aren't shown to be better than the hybrids'.", "Ge": {"valence": -0.51, "conduction": 0.27}}}, "binding_energy_eV": {"against a free F atom": {"with both in charge 0": {"HSE06": 4.96, "HISS": 5.12, "r²SCAN": 5.12}, "at the valence edge": {"HSE06": 4.35, "HISS": 4.37, "r²SCAN": 4.81}, "at mid-gap": {"HSE06": 4.68, "HISS": 4.83, "r²SCAN": 4.94}, "at the conduction edge": {"HSE06": 4.68, "HISS": 4.85, "r²SCAN": 4.99}}, "against interstitial F, as found at one place 8.8 Å into the Ge": {"at the valence edge, where HSE06 gives that the charge +1": {"HSE06": 1.92, "r²SCAN": 2.1}, "at mid-gap, where HSE06 gives that the charge −1": {"HSE06": 2.14, "r²SCAN": 2.1}, "at the conduction edge, where HSE06 gives that the charge −1": {"HSE06": 1.81, "r²SCAN": 2.02}}}, "reaction_energy_at_mid-gap_eV": {"exchanging atoms with F₂ molecules": {"HSE06": -3.91, "HISS": -4.18, "r²SCAN": -4.09}, "from HF, giving off 1/2 H₂": {"HSE06": -1.0, "HISS": -1.14, "r²SCAN": -1.27}}, "effect on the gap of Ge": {"bare, it has a deep level in the gap; with the passivant, it is neutral across the gap": ["HSE06", "HISS", "r²SCAN"]}, "lowest_held_charges_as_the_Fermi_level_rises_through_that_gap": {"bare": {"HSE06": ["+1", "−1"], "HISS": ["+1", "−1"], "TASK": ["+1", "0", "−1"], "r²SCAN": ["+1", "−1"]}, "passivated": {"HSE06": ["0"], "HISS": ["0"], "r²SCAN": ["0"]}}, "charge_transition_levels_eV": {"bare": {"+1/0, which are never the lowest together in HSE06": {"HSE06": 0.62, "HISS": 0.75, "TASK": 0.18, "r²SCAN": 0.31}, "+1/−1": {"HSE06": 0.5, "HISS": 0.7, "TASK": 0.22, "r²SCAN": 0.22}, "0/−1, which are never the lowest together in HSE06": {"HSE06": 0.38, "HISS": 0.66, "TASK": 0.26, "r²SCAN": 0.14}}, "passivated": "No deep level was found."}, "agreement_of_the_functionals": {"spread_of_the_binding_energy_at_mid-gap": "0.26 eV, or 6% of HSE06's binding energy", "all_give_the_reaction_with_the_elements_one_sign": true, "all_give_one_effect_on_the_gap": true}, "bare_at_mid-gap_in_HSE06": [{"charge": "+1", "net_spin_moment_mu_B": 0, "atoms": [{"atom": "Ge99", "bonds_angstrom": {"O133": 1.722, "O165": 1.762, "O138": 1.945, "Ge96": 2.444}, "bond_angles_degrees": [83.7, 103.8, 105.9, 112.7, 117.7, 128.2], "iao_charge": 1.19, "iao_charge_in_the_clean_stack": 0.96}], "new_bonds_angstrom": {"Ge99–O138": 1.94}, "largest_move_of_a_host_atom_angstrom": {"within 5 Å": 1.14, "beyond": 1.03}, "included_correction_for_periodic_images_eV": 0.05}], "passivated_in_HSE06": [{"charge": "0", "net_spin_moment_mu_B": 0, "atoms": [{"atom": "F193", "bonds_angstrom": {"Ge99": 1.73}, "iao_charge": -0.51}, {"atom": "Ge99", "bonds_angstrom": {"F193": 1.73, "O133": 1.747, "O165": 1.751, "Ge96": 2.43}, "bond_angles_degrees": [99.4, 102.4, 105.1, 111.4, 112.6, 124.6], "iao_charge": 1.31, "iao_charge_in_the_clean_stack": 0.96}], "new_bonds_angstrom": {"Ge99–F193": 1.73}, "largest_move_of_a_host_atom_angstrom": {"within 5 Å": 0.24, "beyond": 0.12}, "included_correction_for_periodic_images_eV": 0.0, "near_atoms_angstrom": {"F193": [0.02, 0.37, 0.78], "Ge99": [-0.02, -0.37, -0.78], "O165": [1.64, -0.87, -1.01], "O133": [-1.08, -1.75, -0.6], "Ge96": [-1.31, 0.9, -2.39], "O135": [-2.89, 0.12, 0.67], "Ge130": [-1.05, -2.81, 0.78], "O166": [2.48, -1.01, 1.9], "O140": [0.55, -2.94, 1.44], "O172": [-2.36, 1.98, -1.43], "O154": [2.56, 2.14, 0.92], "Ge115": [-2.59, -0.46, 2.28], "O180": [-1.97, -2.07, 2.08], "O185": [0.14, 3.31, 1.54], "Ge126": [2.09, -1.98, -2.29], "Ge108": [1.42, -2.11, 2.71], "O144": [-1.83, 0.81, 3.16], "O138": [0.52, -2.6, -2.75], "O189": [0.45, -1.12, 3.78]}}], "run_times": ["r²SCAN relaxation in our DFT code, 25 runs (191 to 193 atoms): 68 to 724 s each on 16 vCPUs (AMD EPYC, AMD EPYC 9755, Intel Xeon, Intel Xeon 6975P-C, Intel Xeon Platinum 8488C).", "search of the defect's forms with the learned potential PET-MAD, 5 runs (191 to 193 atoms): 142 to 281 s each on 16 vCPUs (AMD EPYC).", "r²SCAN single point with a search for lower states in our DFT code, 8 runs (191 to 193 atoms): 164 to 712 s each on 16 vCPUs (AMD EPYC, Intel Xeon).", "r²SCAN rough single points on the proposed forms in our DFT code, 7 runs (191 to 193 atoms): 88 to 245 s each on 16 vCPUs (AMD EPYC, Intel Xeon 6975P-C, Intel Xeon Platinum 8488C).", "HSE06 relaxation in our DFT code, 5 runs (191 to 192 atoms): 210 to 614 s each on 32 vCPUs (AMD EPYC, Intel Xeon).", "HSE06 single point with a search for lower states in our DFT code, 4 runs (191 to 192 atoms): 39 to 55 s each on one H200.", "HISS single point with a search for lower states in our DFT code, 4 runs (191 to 192 atoms): 54 to 67 s each on one H200.", "TASK single point with a search for lower states in our DFT code, 4 runs (191 to 192 atoms): 150 to 460 s each on 16 vCPUs (AMD EPYC, Intel Xeon).", "relaxations with a learned potential, and not DFT, 8 runs (192 to 193 atoms): 3 to 10 s each on one shared H100.", "HSE06 single point with a search for lower states in our DFT code, 4 runs (192 to 193 atoms): 755 to 1,525 s each on 32 vCPUs (AMD EPYC, AMD EPYC 9755, Intel Xeon).", "HISS single point with a search for lower states in our DFT code (192 atoms): 2,351 s on 32 vCPUs (Intel Xeon).", "HSE06 relaxation in our DFT code, 3 runs (193 atoms): 16 to 32 s each on one H100."]}